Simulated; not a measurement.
{"formula": "PdTiO4", "space_group": "I4_1md", "property": "point defect", "of": {"defect": "Cl on O's site", "site": ["O", "8b", 0, 0.306, 0.99]}, "method": {"name": "DD-RSH-CAM supercell at one k-point, with the atoms held where r²SCAN left them after a search in PBEsol, and corrected for its size", "program": "VASP 6.6.1, with our DFT code for the band gap and the permittivities, and pydefect 0.10.1 for the correction", "known_error": "Seventeen donors' levels were 0.19 eV from measured ones on average, but the six deeper than 0.1 eV were 0.4 off and the worst 1.7."}, "notes": ["Charges from +1 to −1 were calculated, in a supercell of 96 atoms whose images lie 11.0 Å apart. There, at one mean-value k-point, away from Γ, VASP relaxed twelve defect structures with PBEsol, and then, with r²SCAN, the best at each charge that the defect held. A relaxation stops, often at its first step in the second functional, once it is predicted to gain under 4 meV more in the first or 8 meV in the second, and that gain is counted. One that runs out of steps may have up to 50 meV left. The size correction (after Kumagai and Oba) uses a static permittivity of 30 to 51 by axis. Of two sites it is on the one that is lowest at a charge of +1, by 0.29 eV in PBEsol. Its other charges were started only there, and on another site its levels may differ.", "Only the nearest neighbours are listed, so longer bonds may be left out."], "caution": "Some of these results are doubtful; see the notes after them.", "structure": {"cell": {"a": 6.477, "c": 6.044}, "sites": [["Pd", "4a", 0, 0, 0], ["Ti", "4a", 0, 0, 0.4919], ["O", "8b", 0, 0.305, 0.5038], ["O", "8b", 0, 0.306, 0.99]], "relaxed_in": "r²SCAN", "starting_structure": "a calculated one from the Alexandria database"}, "values": {"host_band_gap_eV": 2.58, "stable_charges": [1, 0], "further_charges_may_be_stable": true, "transition_levels": [{"charges": "+1/0", "above_valence_band_eV": null, "below_conduction_band_eV": null}]}, "ground_state": {"method": "r²SCAN", "program": "our DFT code", "energy_above_hull_meV_per_atom": 27, "magnetic_order": "none"}, "notes_on_the_results": {"notes": ["VASP then ran DD-RSH-CAM on two of the defect's structures and on the perfect cell, with the atoms held. Those are the states that were stable in r²SCAN or might become so, and the hybrid hasn't tested any other charge. The valence-band top is the perfect cell's highest level, moved by r²SCAN's step from its k-point to the true top, and the gap of 2.6 eV is DD-RSH-CAM's by our DFT code. DD-RSH-CAM's share of exact exchange falls from 100% at short range to 10% at long range, which is the inverse of the crystal's electronic permittivity, and is half way between at 0.3 Å. Where a band edge is made of d levels whose shell isn't full, DD-RSH-CAM's gap can be far too wide: by 1 to 3 eV in the monoxides from MnO to NiO (Liu et al., 2020, J. Phys.: Condens. Matter 32, 015502). In our tests it is 0.7 eV too wide in TiO₂, whose shell is empty, and in LiCoO₂, whose cobalt has no moment, it is 6.5 eV where HSE06 gives 4.2.", "As the Fermi level rises through the gap, the defect's charge goes from +1 to 0. (+1/0) isn't settled: at a charge of 0, not every starting structure settled in the search for a distortion that traps its electron. It isn't known whether the defect can turn negative.", "Counting from the valence-band top, the study from r²SCAN's energies, in HSE06's gap of 2.2 eV, has (+1/0) not settled.", "At a charge of +1, it has 2 Pd at 2.16 to 2.22 Å, 1 Ti at 2.40 Å and 1 O at 2.63 Å, where O had 1 Ti at 1.96 Å, 2 Pd at 1.98 to 2.01 Å and 1 O at 2.51 Å, and lies 0.3 Å off the site.", "In DD-RSH-CAM some of the charge is in a band at a charge of 0, so that state is left out.", "At a charge of −1 the extra electrons spread widely from each of the search's usual starting structures that settled in PBEsol, whose conduction band lies too low. So four distorted starting structures were relaxed again at a k-point where that band lies 0.31 eV higher. None gave a settled structure with those electrons localised in the gap. A DX centre isn't ruled out.", "These further numbers aren't settled. A state at a charge of 0 isn't counted, since some of the charge is in a band. If it is counted, then by DD-RSH-CAM's own states, at +1 and 0, (+1/0) lies 0.30 eV below the conduction-band bottom. The energy of so spread an electron depends on the cell. At its one k-point, the perfect crystal's lowest empty level lies 0.00 eV above the conduction-band bottom, and the electron gains up to 0.18 eV by exchange with itself.", "The remaining notes are on the crystal's structure and ground state.", "In our tests on compounds of Rh, Ir, Pd, Pt or Au with oxygen or a halogen, so narrow a gap in r²SCAN was typically 45 to 65% narrower than HSE06's, which may itself be too wide."]}, "run_times": {"this_property": ["Our DFT code, r²SCAN DFPT permittivity and Born charges with their ground state (12 atoms, 192 k-points, further k-points of its own for the field's response): 28 s on 16 vCPUs (Intel Xeon).", "Our DFT code, RPA@r²SCAN dielectric matrix at one q-point with its ground state (12 atoms, 4 k-points, 1,138 empty bands, 150 eV screening cutoff): 31 s on 16 vCPUs (Intel Xeon).", "Our DFT code, DD-RSH-CAM single point (12 atoms, 5×5×5 k-mesh): 35 s on 16 vCPUs (Intel Xeon).", "Our DFT code, DD-RSH-CAM's screened stand-in single point with band energies (12 atoms, 5×5×5 k-mesh, bands at 5 k-points): 69 s on 16 vCPUs (Intel Xeon).", "Our DFT code, r²SCAN single point (12 atoms, 72 k-points): 9 s on 4 vCPUs (Intel Xeon).", "Our DFT code, HSE06 single point with band energies (12 atoms, 5×5×5 k-mesh, bands at 5 k-points): 54 s on 16 vCPUs (Intel Xeon).", "Our DFT code, r²SCAN single point with band energies (12 atoms, 192 k-points, bands at 4 k-points): 11 s on 4 vCPUs (Intel Xeon).", "Our DFT code, r²SCAN DFPT Γ-point phonons, permittivity and Born charges with their ground state (12 atoms, 192 k-points, further k-points of its own for the field's response): 56 s on 16 vCPUs (Intel Xeon).", "pydefect, finite-size charge corrections, 11 runs: 2 s each on 4 vCPUs, summing to 22 s.", "Its runs, timed or not, include those on the perfect crystal, and the semilocal search for the defect's structures."]}}